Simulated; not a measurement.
{"formula": "Zr2Cu3", "space_group": "P4/nmm", "property": "electric field gradients and quadrupole couplings", "method": {"name": "r²SCAN", "program": "dft", "known_error": "In our tests on 74 crystals, none a known magnet or with a U, 83 quadrupole couplings lay typically 10% from the measured ones, but small ones can be far off, and in four salts with nearly degenerate d orbitals Fe's Mössbauer splittings were mostly 1.6 to 3 times too large."}, "notes": ["The gradients are for atoms at rest. Vzz is the tensor's principal value of largest size. A coupling is the size of eQVzz/h, for the isotope's tabulated quadrupole moment Q (Stone, IAEA, INDC(NDS)-0833, 2021). A site's number counts its element's sites in the structure's order.", "The gradients are those of the magnetic state, whose order, uneven filling of the orbitals or slight distortion can give a site a gradient or an asymmetry that the structure's symmetry forbids. Where it makes a site's atoms differ, the largest is given. An NQR line leaves out the hyperfine field of that order, which would split it."], "caution": "Some of these results are doubtful; see the notes after them.", "structure": {"origin_choice": 2, "cell": {"a": 3.298, "c": 14.816}, "sites": [["Zr", "2c", 0.25, 0.25, 0.0687], ["Zr", "2c", 0.25, 0.25, 0.6431], ["Cu", "2c", 0.25, 0.25, 0.2555], ["Cu", "2c", 0.25, 0.25, 0.4599], ["Cu", "2c", 0.25, 0.25, 0.8261]], "relaxed_in": "r²SCAN", "starting_structure": "a guess, made by putting other elements into another crystal's structure, and relaxing or resizing it with learned potentials"}, "values": {"sites": {"Zr1": {"Vzz_1e21_V_per_m2": 5.24, "asymmetry": 0.0, "isotope": "91Zr", "quadrupole_coupling_size_MHz": 22.3, "highest_NQR_line_MHz": 6.69}, "Zr2": {"Vzz_1e21_V_per_m2": 3.43, "asymmetry": 0.0, "isotope": "91Zr", "quadrupole_coupling_size_MHz": 14.6, "highest_NQR_line_MHz": 4.38}, "Cu1": {"Vzz_1e21_V_per_m2": 2.34, "asymmetry": 0.0, "Vzz_axis": "along c (towards a neighbouring Zr)", "isotope": "63Cu", "quadrupole_coupling_size_MHz": 12.4, "highest_NQR_line_MHz": 6.22}, "Cu2": {"Vzz_1e21_V_per_m2": 2.14, "asymmetry": 0.0, "Vzz_axis": "along c (towards a neighbouring Zr)", "isotope": "63Cu", "quadrupole_coupling_size_MHz": 11.4, "highest_NQR_line_MHz": 5.68}, "Cu3": {"Vzz_1e21_V_per_m2": 0.37, "asymmetry": 0.0, "Vzz_axis": "along c (towards a neighbouring Zr)", "isotope": "63Cu", "quadrupole_coupling_size_MHz": 1.98, "highest_NQR_line_MHz": 0.992}}}, "ground_state": {"method": "r²SCAN", "program": "dft", "energy_above_hull_meV_per_atom": 59, "magnetic_order": "antiferromagnetic", "kind_of_order_is_decided_in_this_method": false}, "notes_on_the_results": {"notes": ["By Löwdin's projections, Cu1's d orbitals hold 9.68 electrons, and dxy + dx²−y² − (dxz + dyz)/2 − dz² is +0.03, with z along the axis of Vzz; Cu2's d orbitals hold 9.68 electrons, and dxy + dx²−y² − (dxz + dyz)/2 − dz² is +0.04, with z along the axis of Vzz; Cu3's d orbitals hold 9.69 electrons, and dxy + dx²−y² − (dxz + dyz)/2 − dz² is +0.04, with z along the axis of Vzz. These counts move charge from anions to cations, so they compare only between sites with like neighbours, and to about 0.03 electron. A positive imbalance makes Vzz more positive, but uneven p orbitals, which aren't counted, often outweigh it.", "At Zr1 and Zr2, a coarser mesh of k-points may change the gradient by up to a quarter, or by 0.04 × 10²¹ V/m² where it is small.", "The remaining notes are on the crystal's structure and ground state.", "Learned potentials relaxed some other structures of this formula and put them higher, and DFT didn't calculate them, so one may still be lower.", "The magnetic order is undecided, since the lowest states are too close to rank with confidence. DFT often gives a metal weak moments that the real one lacks, so this one's may not be real."]}, "run_times": {"this_property": ["r²SCAN single point with electric field gradients, 2 runs (10 atoms, spin-polarised): 74 s (1,176 k-points) and 2.2 min (2,592 k-points) on 16 vCPUs (AMD EPYC).", "r²SCAN single point (10 atoms, 576 k-points, spin-polarised): 59 s on 16 vCPUs (AMD EPYC).", "Together these used 71 vCPU-minutes."]}}